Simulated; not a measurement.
{"formula": "BaMg2Sn2", "space_group": "P4/nmm", "property": "orbital make-up of the electronic states", "method": {"name": "r²SCAN, with Löwdin's projections of the states", "program": "our DFT code", "known_error": "In our tests on 61 crystals, our DFT code and VASP agreed within 0.05 eV on a centre and 1 point on a share nine times in ten, but another choice of orbitals often changes a share by 10 to 60% of itself, and typically moves a centre by 0.1 eV, or by 0.3 for an early metal's d and 0.7 for a metal's p."}, "notes": ["Our DFT code projects the states on free atoms' orbitals, made orthogonal by Löwdin's method, and our own script averages over energy, so counts and shares are approximate.", "A shell's centre is the mean energy of the middle 80% of its filled states, over all its element's atoms, and its marks are the means around their 10% and 90% points. Its count includes its share of the bonds, so a formally empty shell has one too.", "Energies are from the Fermi level, and states are counted down to −17 eV. A shell may have gaps between its marks, so its centre is a mean and needn't be a level. Weight in a distant band can pull a mark far out, and the centre too.", "Densities of states are of both spins, and are converged to about 5%, except beside narrow peaks and in dips. Those at the Fermi level are averaged over about 0.1 eV, so beside a steep edge they take in its tail.", "The rest of the states lies in shells that aren't named, such as most elements' outer s, or in no orbital, as between the atoms. Most metals' empty p shells aren't projected on, so their neighbours' counts and shares take in part of that weight.", "The empty d shell of Ba is projected on for the shares, and not for the counts.", "The d shell of Ba is wide enough to take in part of the neighbours' states, so its weight at the Fermi level can be too high.", "These states are calculated without spin–orbit coupling, which would split Ba 5p and Sn 5p."], "structure": {"origin_choice": 2, "cell": {"a": 4.918, "c": 24.321}, "sites": [["Ba", "2c", 0.25, 0.25, 0.1287], ["Ba", "2c", 0.25, 0.25, 0.6205], ["Mg", "2a", 0.75, 0.25, 0], ["Mg", "2c", 0.25, 0.25, 0.4342], ["Mg", "4f", 0.75, 0.25, 0.2519], ["Sn", "2b", 0.75, 0.25, 0.5], ["Sn", "2c", 0.25, 0.25, 0.3179], ["Sn", "2c", 0.25, 0.25, 0.8151], ["Sn", "2c", 0.25, 0.25, 0.9341]], "relaxed_in": "r²SCAN", "starting_structure": "a calculated one from the Materials Project"}, "values": {"filled_shells": {"Ba 5p": {"electrons_per_atom": 6.0, "centre_eV": -14.2, "lower_mark_eV": -14.3, "upper_mark_eV": -14.1}, "Sn 5s": {"electrons_per_atom": 1.7, "centre_eV": -7.45, "lower_mark_eV": -8.7, "upper_mark_eV": -4.1}, "Sn 5p": {"electrons_per_atom": 4.0, "centre_eV": -2.16, "lower_mark_eV": -4.6, "upper_mark_eV": -0.8}}, "states_at_the_fermi_level_per_eV_per_atom": 0.17, "mean_states_per_eV_per_atom_in_ranges_from_the_fermi_level": {"−1.5 to 0 eV": 0.4, "−0.3 to 0 eV": 0.17, "0 to 0.3 eV": 0.19, "0 to 1.5 eV": 0.32}, "shares_at_the_fermi_level_percent": {"Sn 5p": 67, "Ba 5d": 19, "Sn 5s": 5, "the rest": 10}, "states_at_the_fermi_level_per_eV_per_atom_of_its_element": {"Ba 5d": 0.16, "Sn 5s": 0.02, "Sn 5p": 0.28}}, "ground_state": {"method": "r²SCAN", "program": "our DFT code", "energy_above_hull_meV_per_atom": 0, "magnetic_order": "none"}, "notes_on_the_results": {"notes": ["Within 1.5 eV of the Fermi level the density of states, per eV and atom and averaged over about 0.1 eV, is highest (0.73) at the lower end of that range. Within 1.5 eV of the Fermi level it is lowest (0.16) at −0.20 eV."]}, "run_times": {"this_property": ["Our DFT code, r²SCAN single point with density of states, 2 runs (20 atoms, 147 k-points, 588-point k-mesh for the density of states): 45 to 53 s each on 16 vCPUs (AMD EPYC).", "Of these, the runs added for the analysis of the shells (methods run: r²SCAN) used 14 vCPU-minutes.", "Of these, the runs added for the analysis of the Fermi level (methods run: r²SCAN) used 12 vCPU-minutes.", "A calculation may also rest on runs that weren't added for it."]}}